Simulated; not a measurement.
{"formula": "Zn2MnTa2O8", "space_group": "C2/c", "property": "altermagnetism and spin splitting", "method": {"name": "r²SCAN+U (U = 1.7 eV on Mn)", "program": "dft", "known_error": "Its classing of a given order agreed with a second analysis for all 137 antiferromagnets in our tests, so it is as sure as the calculated order and structure."}, "notes": ["The values leave out spin–orbit coupling.", "The remaining notes are on the crystal's structure and ground state.", "In our tests on oxides of divalent Mn or Ni, the gap in r²SCAN with a U was mostly too narrow, by up to 1.8 eV.", "r²SCAN+U can choose the wrong magnetic order, or give one to a crystal that really has none."], "structure": {"cell": {"a": 19.35, "b": 5.911, "c": 5.243, "beta": 90.22}, "sites": [["Zn", "8f", 0.22, 0.1522, 0.2341], ["Mn", "4e", 0, 0.156, 0.25], ["Ta", "8f", 0.1173, 0.3404, 0.7339], ["O", "8f", 0.0609, 0.1254, 0.5935], ["O", "8f", 0.0718, 0.3908, 0.0656], ["O", "8f", 0.1805, 0.396, 0.4354], ["O", "8f", 0.1941, 0.1466, 0.8649]], "relaxed_in": "r²SCAN+U (U = 1.7 eV on Mn)", "starting_structure": "a measured one from the Crystallography Open Database"}, "values": {"is_altermagnet": false, "largest_spin_moment_within_a_sphere_μB": 4.24}, "ground_state": {"method": "r²SCAN+U", "program": "dft", "energy_above_hull_meV_per_atom": 8, "magnetic_order": "antiferromagnetic"}, "notes_on_the_results": {"notes": ["In the calculated order, spins are opposed in all of the Mn–Mn pairs at 3.21 Å. The real crystal's pattern can be another.", "It isn't an altermagnet, since an inversion takes one spin's atoms to the other's, which makes the two spins' bands the same at every k-point. None of the orders that were searched is one."]}}